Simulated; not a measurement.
{"formula": "Cs2GeI2Br4", "space_group": "I4/mmm", "property": "relaxed structure and formation energy", "method": {"name": "r²SCAN+rVV10", "program": "dft"}, "notes": ["A learned potential took the relaxation's first steps, and DFT finished it. No distortion of lower symmetry was looked for, except any that an order of spins or orbitals brings, so the crystal may be unstable against one.", "The values with spin–orbit coupling rest on a further run, with no atom moved. All the others leave it out.", "The hull is built from a list of measured and predicted phases of these elements, in the same method. Most of those were relaxed by a learned potential and then loosely by DFT, which in a few left the potential's cell as it was.", "Our list of phases has no other structure of this formula, so none was compared.", "Its two gaps alone don't show whether spin–orbit coupling has inverted the bands.", "With spin–orbit coupling a gap in r²SCAN+rVV10 is usually too narrow, unless the bands are inverted, so it needn't be nearer the real one than the gap without."], "caution": "Some of these results are doubtful; see the notes after them.", "values": {"formation_energy_eV_per_atom": -1.175, "energy_above_hull_meV_per_atom": 19, "cohesive_energy_eV_per_atom": 2.78, "band_gap_eV": 0.31, "gap_is_direct": true, "least_direct_gap_eV": 0.31, "density_g_per_cm3": 4.66, "volume_Å3_per_atom": 36.1, "magnetic_order": "none", "formation_energy_with_spin_orbit_eV_per_atom": -1.175, "band_gap_with_spin_orbit_eV": 0.17, "least_direct_gap_with_spin_orbit_eV": 0.17, "dimensions_of_bonding": 3, "is_polar": false, "nearest_neighbours_Å": {"Ge–Br": 2.52, "Ge–I": 2.72, "Cs–Br": 3.83}, "neighbours": {"Cs": "8 Br at 3.83 Å and 4 I at 3.95 Å [CsBr₈I₄ cuboctahedron]", "Ge": "4 Br at 2.52 Å and 2 I at 2.72 Å [GeBr₄I₂ octahedron]", "I": "1 Ge at 2.72 Å and 4 Cs at 3.95 Å", "Br": "1 Ge at 2.52 Å and 4 Cs at 3.83 Å"}, "lowest_mixture_of_other_formulas": [{"formula": "Cs2GeBr6", "space_group": "Fm-3m", "share_of_atoms": 0.5, "formation_energy_eV_per_atom": -1.308, "structure_is_by_analogy": true}, {"formula": "GeI4", "space_group": "Pa-3", "share_of_atoms": 0.278, "formation_energy_eV_per_atom": -0.298, "structure_is_from": "the Materials Project"}, {"formula": "CsBr", "space_group": "Pm-3m", "share_of_atoms": 0.222, "formation_energy_eV_per_atom": -2.06, "structure_is_from": "the Materials Project"}], "energy_above_that_mixture_meV_per_atom": 19}, "structure": {"cell": {"a": 7.902, "c": 10.407}, "sites": [["Cs", "4d", 0, 0.5, 0.25], ["Ge", "2a", 0, 0, 0], ["I", "4e", 0, 0, 0.2618], ["Br", "8h", 0.2253, 0.2253, 0]], "relaxed_in": "r²SCAN+rVV10", "before_relaxation": {"source": "a calculated one from the Alexandria database", "space_group": "I4/mmm", "cell": {"a": 8.185, "c": 10.9}, "sites": [["Cs", "4d", 0, 0.5, 0.25], ["Ge", "2a", 0, 0, 0], ["I", "4e", 0, 0, 0.2526], ["Br", "8h", 0.2202, 0.2202, 0]]}}, "notes_on_the_results": {"notes": ["With a gap as narrow as this crystal's, r²SCAN+rVV10 can put the wrong valley lowest, as it does in Ge.", "The formation energy is relative to bcc Cs, diamond Ge, solid I₂ and solid Br₂.", "No moments survive from a start with parallel spins.", "The band gap is direct, at Γ.", "In r²SCAN+rVV10, a gap as narrow as this crystal's is often half the real one, or less."], "on_the_method": {"known_error": "On compounds with a large volume per atom in our tests, it missed measured formation enthalpies by 0.06 eV per atom and volumes by 1.7% on average. Its competing phases and elements may have used any of our builds. Put on one zero, their energies agreed within 0.13 meV per atom in nine of ten, but about one magnetic run in fifty ended in another state."}}, "run_times": {"relaxation_and_ground_state": ["The learned potential PET-MAD, first guess at the structure, which DFT may not use (9 atoms): 15 s on 4 vCPUs (Intel Xeon).", "r²SCAN+rVV10 single point, 4 runs (9 atoms): from 5 s (75 k-points, light settings) to 14 s (3×3×3 k-mesh, spin-polarised) on 4 vCPUs, summing to 31 s.", "r²SCAN+rVV10 relaxation, 2 runs (9 atoms): 6 s (5×5×5 k-mesh, 2 steps) and 8 s (75 k-points, 6 steps) on 16 vCPUs (Intel Xeon).", "r²SCAN+rVV10 single point with band energies (9 atoms, 75 k-points, bands at 59 k-points): 10 s on 16 vCPUs (Intel Xeon).", "r²SCAN+rVV10 single point with band energies (9 atoms, 75 k-points, bands at 3 k-points): 5 s on 4 vCPUs (AMD EPYC).", "r²SCAN+rVV10+SOC single point with band energies, 2 runs (9 atoms, 75 k-points): 9 s (bands at 7 k-points) and 14 s (with a search for the band edges over many further k-points) on 16 vCPUs (Intel Xeon).", "Together these used 16 vCPU-minutes."]}}